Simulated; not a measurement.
{"formula": "Sr4Ir6O19", "space_group": "I23", "property": "surface energy and work function", "of": {"face": "(1 1 0)", "terminations": ["SrO (out of SrO2), with IrO2 at 0.31 Å beneath it as cut", "O (out of SrO2), with Ir at 0.88 Å beneath it as cut"]}, "method": {"name": "r²SCAN on a slab", "program": "dft", "known_error": "In our r²SCAN tests on four faces of Fe and Ni, work functions were 0.25 to 1.0 eV too low, and Fe's mean surface energy matched measurement; other magnets' are untested."}, "notes": ["The slab was started in the crystal's magnetic order, and no other was tried at the face.", "The surface stress is rough: in our test on one face of a metal, it went from 0.8 to 1.9 N/m with the mesh and the thickness.", "The moments are sizes, for each element's outermost atoms, however deep those lie. Each is within a sphere whose radius is about 0.4 of its atom's shortest bond, so a change in that bond at the face changes the value by that alone.", "The cut shares one plane's atoms unevenly between the two sides, and a face that ends in a whole plane can have very different values.", "The cut breaks 8.2 Sr–O (2.39 to 2.76 Å) and 6.6 Ir–O (1.92 to 1.93 Å) bonds per nm², for the two new faces together.", "The slab's two sides differ, so its energy and stress are their means, and any pair of numbers is in the order of the terminations.", "The slab is bare and stoichiometric. A learned potential (PET-OMat) chose its cut and starting positions, from which r²SCAN relaxed it, with its middle held. A reconstruction may have been missed, and no other thickness was tried.", "The values leave out spin–orbit coupling.", "The remaining notes are on the crystal's structure and ground state.", "Without a U, r²SCAN can turn an insulating oxide or halide with moments into a metal.", "The magnetic orders were compared without spin–orbit coupling, which is strong on Ir, and can change which is lowest.", "r²SCAN can give a metal moments that are too large, or that the real one lacks, and can choose the wrong order."], "caution": "Some of these results are doubtful; see the notes after them.", "values": {"mean_surface_energy_J_per_m2": 1.2, "work_function_eV": [5.39, 5.17], "mean_tensile_surface_stress_averaged_over_directions_N_per_m": 0.1, "outer_atoms_move_out_from_slab_middle_A": [{"O": 0.13, "Sr": -0.58}, {"O": 0.62}], "moment_within_spheres_of_topmost_atoms_μB": [{"Ir": 0.25}, {"Ir": 0.02}], "their_moment_within_spheres_in_the_crystal_μB": [{"Ir": 0.51}, {"Ir": 0.51}]}, "structure": {"cell": {"a": 9.273}, "sites": [["Sr", "8c", 0.1488, 0.1488, 0.1488], ["Ir", "12e", 0.1613, 0.5, 0], ["O", "2a", 0, 0, 0], ["O", "12d", 0.3595, 0, 0], ["O", "24f", -0.0039, 0.2918, 0.3397]], "relaxed_in": "r²SCAN", "starting_structure": "a calculated one from the Alexandria database", "slab": {"atoms": 116, "thickness_A": 13.1, "surface_cell": {"a": 9.27, "b": 13.11, "gamma": 90.0}}}, "ground_state": {"method": "r²SCAN", "program": "dft", "energy_above_hull_meV_per_atom": 0, "magnetic_order": "antiferromagnetic"}, "notes_on_the_results": {"notes": ["Relaxing moves O atoms by up to 2.2 Å, so the values are of a face that has rearranged, and may no longer end as it was cut.", "Another cut of this face gives 1.25 J/m², as the mean of its two sides.", "Another cut of this face gives 1.26 J/m², as the mean of its two sides.", "The remaining notes are on the crystal's structure and ground state.", "Spin–orbit coupling takes the ground state's density of states at the Fermi level from 0.20 to 0.41 per eV per atom.", "By the formula's charges, its Ir has four 5d electrons, and in an octahedron spin–orbit coupling usually leaves such an ion with no moment (J = 0). So the real crystal may well have no moments on Ir, and no order of them. In our tests K₂OsBr₆ and Ba₂YIrO₆ kept their moments even with the coupling, though both are really non-magnetic (Warzanowski et al., doi:10.1103/PhysRevB.108.125120, 2023; and Hammerath et al., arXiv:1707.06027, 2017)."]}, "run_times": {"this_property": ["The learned potential PET-OMat, first guess at the structure, which DFT may not use (58 atoms): 13 s on 4 vCPUs (Intel Xeon).", "The learned potential PET-OMat, screening and relaxations of candidate slabs, 6 runs: from 8 s (at most 96 atoms) to 6.1 min (at most 158 atoms, 1 face) on 16 vCPUs, summing to 14 min.", "r²SCAN relaxation in a fixed cell, 5 runs (116 atoms, spin-polarised, cell with vacuum): from 6.3 min (9 k-points, 9 steps) to 26 min (12 k-points, 17 steps) on 16 vCPUs (AMD EPYC), summing to 68 min.", "r²SCAN single point, 8 runs (spin-polarised): from 3.4 min (58 atoms, 252 k-points) to 21 min (116 atoms, 30 k-points, cell with vacuum) on 16 vCPUs (AMD EPYC), summing to 78 min.", "Together these used 43 vCPU-hours.", "These runs were for 5 cuts of its faces together."]}}